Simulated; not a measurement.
{"formula": "C", "crystal": "diamond", "space_group": "Fd-3m", "property": "how much a point defect lowers the lattice thermal conductivity", "of": {"defect": "Ba on C's site", "site": "8a (0.125, 0.125, 0.125)", "charge": 0, "unpaired_electrons": 0, "guest's_distance_from_that_site_in_r²SCAN_Å": 0.32, "masses_amu": {"Ba": 137.3, "C": 12.0}, "1e20_per_cm3_as_percent_of_the_atoms": 0.056}, "series": ["Defects on C's site in diamond, at a charge of 0, as scatterers of heat", "Ba on C's site in diamond, at each charge, as a scatterer of heat", "Ba on C's site in different crystals, at a charge of 0, as a scatterer of heat"], "method": {"programs": "VASP 6.6.1 for the forces, phono3py 4.13 for three-phonon scattering and the Boltzmann equation, FourPhonon 1.3 for four-phonon scattering, and our own scripts for the sum over the three lowest branches, isotope scattering (by Tamura's formula), relaxations, force constants and T-matrix", "steps": ["The defect's spin and starting structure were taken from a separate search of ours in VASP, among several structures. By that search's energies in r²SCAN, set against HSE06's band edges, this is its stable charge for Fermi levels from 1.85 to 3.63 eV above the valence-band top, in a gap of 5.3 eV.", "It was relaxed in r²SCAN in supercells of 64 and 216 sites, and from r²SCAN's structure in HSE06 and in PBEsol in 64, each at that method's own lattice constants. Since one k-point can distort a defect in the small supercell, r²SCAN relaxed it there with 4 symmetric ones, and the force that one alone then leaves was taken out of the other two methods' relaxations. Its distances and stretching constants are given for the large supercell in r²SCAN, and for the small one in the other two.", "In each of those, force constants were calculated for the guest and its first neighbours, and for any far-moved or spin-bearing atoms and their neighbours, by moves of ±0.02 Å, with symmetry used for equivalent atoms. HSE06 and PBEsol take the change from the small supercell to the large one from r²SCAN. Further out, to about 7 Å, the change in the force constants comes from the defect's strain and the pure crystal's third-order constants.", "Each phonon's rate of scattering is the T-matrix's, which holds to all orders for one defect in an endless crystal (after Mingo and others, 2010). It's averaged over the defect's orientations, multiplied by the concentration, and added to the phonon's other rates. A rate that is given for a frequency is a weighted mean over the phonons within about 12% of it, each scaled to it as the fourth power (or within about 20% and as the square, for the pure crystal's). So near a sharp resonance it can be far from the rate at that very frequency. Mass and bonds interfere, so their separate parts don't add up to the whole. A resonance here is a frequency at which one scattering channel's phase shift rises through an odd multiple of π/2, where that channel scatters as strongly as it can. It may be sharp or very broad, and is counted only if the shift goes on by at least 0.1π before it falls back. The shifts are found with the crystal's spectrum smoothed over about 0.2% of its highest frequency, so a resonance that needs a sharper feature of that spectrum, such as a flat band's edge, isn't counted. In 200 tests on coarser grids of frequencies and wavevectors, 96% gave the same result within 3%. In the others the lowest resonance moved by up to 60%, or was found on only one grid.", "The pure crystal was relaxed in each method, at 0 K and with no thermal expansion. HSE06's was relaxed in r²SCAN with the hybrid's change in the forces and stress added, as found in a supercell of 64 atoms.", "Its harmonic force constants come from moving each atom by ±0.02 Å, in r²SCAN in a supercell of 216 atoms. HSE06's and PBEsol's are those, plus the method's own difference from r²SCAN in 64 atoms. Each supercell has one k-point, away from Γ, and a cutoff of 420 eV.", "Its third- and fourth-order constants were fitted to the forces in small, randomly shaken supercells, in r²SCAN and in PBEsol. HSE06 has no fit of its own. It takes r²SCAN's, with the third order multiplied by 1.06, the ratio of the two methods' cubic forces in one shaken supercell.", "The conductivity is the lattice's alone, with three-phonon, four-phonon and natural isotope scattering, and is a mean over directions unless one is named. Relaxation times were summed over a mesh of 29,791 wavevectors, except in the three lowest branches, which our own script summed over 6,000 distinct ones that crowd towards Γ. There the three- and four-phonon rates are interpolated, with the three-phonon ones near Γ calculated on meshes two and four times as fine. For longer waves than were calculated, both are taken to fall as the square of the frequency. What the full solution of the Boltzmann equation adds to the relaxation times' result was taken from a mesh of 9,261 wavevectors, and the tunnelling between branches was added."], "known_error": "This method missed our pass mark against measurements at 300 K. For 11 impurities that give few free carriers, r²SCAN's added thermal resistivity is typically off by a factor of 1.6, either way, where the mark was 1.5. The worst three are off by 2.5 to 3, and the conductivity itself typically by 22%. Of 21 pairs of their samples that differ clearly, 15 are in the right order. A twelfth impurity gave no result. The change in the force constants is cut off beyond the nearest atoms, in every method alike. Against r²SCAN's own forces for a frozen sound wave, on ten dopants, that put the bonds' part of the scattering off by about 10% in the middle of the acoustic band, and by a typical factor of 1.5 (2.7 at worst) at the lowest frequencies tested, either way. Against published calculations of 12 defects, r²SCAN's added resistivity is within 40% for nine. For three shallow dopants it's about two to four times smaller than theirs, which we haven't explained."}, "results": {"r²SCAN": {"mean_conductivity_at_300_K_W_per_m_K": {"pure": 2250, "1e17 per cm³": 2220, "1e18 per cm³": 2000, "1e19 per cm³": 1210, "1e20 per cm³": 355, "1e21 per cm³": 86.4}, "defects_per_cm3_that_lower_it_by": {"a tenth": 8.6e+17, "half": 1.2e+19}, "with_1e20_defects_per_cm3": {"fall_at_300_K_percent": 84, "added_thermal_resistivity_at_300_K_m_K_per_kW": 2.4, "conductivity_at_300_K_with_part_of_the_scattering_W_per_m_K": {"the change of mass alone": 503, "the change of the bonds alone": 669}, "other_conductivities_W_per_m_K": {"at 200 K": {"pure": 4770, "with_defects": 475}, "at 400 K": {"pure": 1540, "with_defects": 331}, "at 600 K": {"pure": 964, "with_defects": 305}, "with boundaries that limit free paths to 20 nm, at 300 K": {"pure": 77.9, "with_defects": 56.3}, "with boundaries that limit free paths to 100 nm, at 300 K": {"pure": 314, "with_defects": 134}, "with boundaries that limit free paths to 1000 nm, at 300 K": {"pure": 1220, "with_defects": 221}}, "below_which_half_of_the_heat_is_carried_by_relaxation_times_at_300_K": {"frequency_THz": {"pure": 14}, "free_path_nm": {"pure": 500}}, "mean_scattering_rates_of_phonons_at_300_K_per_ns": {"4 THz": {"by_the_defects": 20, "by_their_mass_alone": 9.7, "by_their_bonds_alone": 0.35, "in_the_pure_crystal": 4.3}, "6 THz": {"by_the_defects": 480, "by_their_mass_alone": 270, "by_their_bonds_alone": 1.9, "in_the_pure_crystal": 8.7}, "8 THz": {"by_the_defects": 260, "by_their_mass_alone": 640, "by_their_bonds_alone": 6.6, "in_the_pure_crystal": 13}, "12 THz": {"by_the_defects": 74, "by_their_mass_alone": 92, "by_their_bonds_alone": 59, "in_the_pure_crystal": 19}, "16 THz": {"by_the_defects": 150, "by_their_mass_alone": 58, "by_their_bonds_alone": 240, "in_the_pure_crystal": 21}, "24 THz": {"by_the_defects": 200, "by_their_mass_alone": 76, "by_their_bonds_alone": 170, "in_the_pure_crystal": 40}}}, "lowest_resonance": {"frequency_THz": 5.4}, "the_guest's_neighbours": [{"to": "1 C", "distance_Å": 1.93, "stretching_constant_eV_per_Å2": 22.7}, {"to": "3 C", "distance_Å": 2.08, "stretching_constant_eV_per_Å2": 18.8}], "C's_neighbours_in_the_pure_crystal": [{"to": "4 C", "distance_Å": 1.54, "stretching_constant_eV_per_Å2": 13.8}], "principal_stiffnesses_against_moving_that_atom_alone_eV_per_Å2": {"Ba": [30.2, 30.2, 72.7], "C in the pure crystal": [46.2, 46.2, 46.2]}}, "HSE06": {"mean_conductivity_at_300_K_W_per_m_K": {"pure": 2510, "1e17 per cm³": 2470, "1e18 per cm³": 2210, "1e19 per cm³": 1330, "1e20 per cm³": 388, "1e21 per cm³": 93.7}, "defects_per_cm3_that_lower_it_by": {"a tenth": 7.9e+17, "half": 1.2e+19}, "with_1e20_defects_per_cm3": {"fall_at_300_K_percent": 85, "added_thermal_resistivity_at_300_K_m_K_per_kW": 2.2, "conductivity_at_300_K_with_part_of_the_scattering_W_per_m_K": {"the change of mass alone": 532, "the change of the bonds alone": 794}, "other_conductivities_W_per_m_K": {"at 200 K": {"pure": 5440, "with_defects": 517}, "at 400 K": {"pure": 1700, "with_defects": 364}, "at 600 K": {"pure": 1060, "with_defects": 338}, "with boundaries that limit free paths to 20 nm, at 300 K": {"pure": 79.3, "with_defects": 58.3}, "with boundaries that limit free paths to 100 nm, at 300 K": {"pure": 323, "with_defects": 141}, "with boundaries that limit free paths to 1000 nm, at 300 K": {"pure": 1300, "with_defects": 237}}, "below_which_half_of_the_heat_is_carried_by_relaxation_times_at_300_K": {"frequency_THz": {"pure": 14}, "free_path_nm": {"pure": 580}}, "mean_scattering_rates_of_phonons_at_300_K_per_ns": {"4 THz": {"by_the_defects": 18, "by_their_mass_alone": 8.9, "by_their_bonds_alone": 0.29, "in_the_pure_crystal": 3.3}, "6 THz": {"by_the_defects": 500, "by_their_mass_alone": 220, "by_their_bonds_alone": 1.5, "in_the_pure_crystal": 6.9}, "8 THz": {"by_the_defects": 330, "by_their_mass_alone": 740, "by_their_bonds_alone": 5.3, "in_the_pure_crystal": 11}, "12 THz": {"by_the_defects": 73, "by_their_mass_alone": 97, "by_their_bonds_alone": 45, "in_the_pure_crystal": 17}, "16 THz": {"by_the_defects": 140, "by_their_mass_alone": 59, "by_their_bonds_alone": 230, "in_the_pure_crystal": 19}, "24 THz": {"by_the_defects": 180, "by_their_mass_alone": 75, "by_their_bonds_alone": 160, "in_the_pure_crystal": 38}}}, "lowest_resonance": {"frequency_THz": 5.4}, "the_guest's_neighbours": [{"to": "1 C", "distance_Å": 1.9, "stretching_constant_eV_per_Å2": 22.7}, {"to": "3 C", "distance_Å": 2.05, "stretching_constant_eV_per_Å2": 18.8}], "C's_neighbours_in_the_pure_crystal": [{"to": "4 C", "distance_Å": 1.53, "stretching_constant_eV_per_Å2": 15.6}], "principal_stiffnesses_against_moving_that_atom_alone_eV_per_Å2": {"Ba": [30.0, 30.0, 77.3], "C in the pure crystal": [48.9, 48.9, 48.9]}}, "PBEsol": {"mean_conductivity_at_300_K_W_per_m_K": {"pure": 2220, "1e17 per cm³": 2190, "1e18 per cm³": 1980, "1e19 per cm³": 1230, "1e20 per cm³": 363, "1e21 per cm³": 86.4}, "defects_per_cm3_that_lower_it_by": {"a tenth": 8.7e+17, "half": 1.3e+19}, "with_1e20_defects_per_cm3": {"fall_at_300_K_percent": 84, "added_thermal_resistivity_at_300_K_m_K_per_kW": 2.3, "conductivity_at_300_K_with_part_of_the_scattering_W_per_m_K": {"the change of mass alone": 502, "the change of the bonds alone": 660}, "other_conductivities_W_per_m_K": {"at 200 K": {"pure": 4770, "with_defects": 482}, "at 400 K": {"pure": 1510, "with_defects": 339}, "at 600 K": {"pure": 934, "with_defects": 310}, "with boundaries that limit free paths to 20 nm, at 300 K": {"pure": 79.5, "with_defects": 58.1}, "with boundaries that limit free paths to 100 nm, at 300 K": {"pure": 319, "with_defects": 139}, "with boundaries that limit free paths to 1000 nm, at 300 K": {"pure": 1210, "with_defects": 232}}, "below_which_half_of_the_heat_is_carried_by_relaxation_times_at_300_K": {"frequency_THz": {"pure": 14}, "free_path_nm": {"pure": 490}}, "mean_scattering_rates_of_phonons_at_300_K_per_ns": {"4 THz": {"by_the_defects": 26, "by_their_mass_alone": 11, "by_their_bonds_alone": 0.42, "in_the_pure_crystal": 4.1}, "6 THz": {"by_the_defects": 380, "by_their_mass_alone": 340, "by_their_bonds_alone": 2.3, "in_the_pure_crystal": 8.2}, "8 THz": {"by_the_defects": 150, "by_their_mass_alone": 530, "by_their_bonds_alone": 8.4, "in_the_pure_crystal": 13}, "12 THz": {"by_the_defects": 72, "by_their_mass_alone": 86, "by_their_bonds_alone": 88, "in_the_pure_crystal": 19}, "16 THz": {"by_the_defects": 160, "by_their_mass_alone": 57, "by_their_bonds_alone": 220, "in_the_pure_crystal": 22}, "24 THz": {"by_the_defects": 190, "by_their_mass_alone": 80, "by_their_bonds_alone": 160, "in_the_pure_crystal": 42}}}, "lowest_resonance": {"frequency_THz": 5.2}, "the_guest's_neighbours": [{"to": "1 C", "distance_Å": 1.94, "stretching_constant_eV_per_Å2": 20.0}, {"to": "3 C", "distance_Å": 2.07, "stretching_constant_eV_per_Å2": 18.5}], "C's_neighbours_in_the_pure_crystal": [{"to": "4 C", "distance_Å": 1.54, "stretching_constant_eV_per_Å2": 14.2}], "principal_stiffnesses_against_moving_that_atom_alone_eV_per_Å2": {"Ba": [29.1, 29.1, 67.2], "C in the pure crystal": [45.1, 45.1, 45.1]}}}, "agreement": "At 300 K, 1e20 of these defects per cm³ lower the mean conductivity by 84% in r²SCAN, 85% in HSE06 and 84% in PBEsol. So the methods agree closely on the added resistivity, whose largest value is 1.09 times the smallest. Beside that of the C that it replaces, the guest's mean stiffness is 4% lower in r²SCAN, 6% lower in HSE06 and 7% lower in PBEsol. In r²SCAN and PBEsol the changes of mass and of the bonds scatter about equally; in HSE06 the change of mass alone scatters more than that of the bonds. The lowest resonance is at 5.4 THz in r²SCAN, 5.4 THz in HSE06 and 5.2 THz in PBEsol.", "structure": {"host": {"cell_in_Å": {"r²SCAN": {"a": 3.561}, "HSE06": {"a": 3.543}, "PBEsol": {"a": 3.555}}, "sites_in_r²SCAN": [["C", "8a", 0.125, 0.125, 0.125]], "origin_choice": 2, "starting_structure": "a measured one from the Crystallography Open Database"}, "the_guest's_place_in_r²SCAN_as_fractions_of_the_cell": [0.073, 0.177, 0.177], "nearby_atoms_in_r²SCAN_in_Å_from_the_guest_with_x_along_a_and_y_in_the_plane_of_a_and_b": [["Ba", 0.0, 0.0, 0.0], ["C", -1.11, 1.11, 1.11], ["C", 1.34, -1.34, 0.83], ["C", 1.34, 0.83, -1.34], ["C", -0.83, -1.34, -1.34], ["C", 0.1, 1.72, 1.72], ["C", -1.72, -0.1, 1.72], ["C", -1.72, 1.72, -0.1], ["C", -1.6, -2.02, -0.24], ["C", 2.02, 1.6, -0.24], ["C", 0.24, 1.6, -2.02], ["C", -1.6, -0.24, -2.02], ["C", 0.24, -2.02, 1.6], ["C", 2.02, -0.24, 1.6]]}, "notes": {"on all the methods": ["These values are for this defect alone, spread at random, with no clusters or precipitates. The higher concentrations may be far more than the crystal can dissolve.", "Spin–orbit coupling is left out.", "In r²SCAN, the added resistivity at 1e20 per cm³ changes by 1.3% without the finest mesh of wavevectors, by relaxation times.", "In the small supercell, one k-point leaves a force of up to 0.27 eV/Å in r²SCAN on the structure that was relaxed with several. So the defect feels its periodic images strongly there, and the other methods' differences from r²SCAN are less sure.", "The pure crystal's own force constants and scattering rates were calculated once beforehand, in 65 core-hours, which the runs below leave out."]}, "run_times": ["r²SCAN relaxation in VASP (64 atoms): 297 s on 32 vCPUs (AMD EPYC).", "r²SCAN relaxation in VASP, 2 runs (64 to 216 atoms): 77 to 697 s each on 16 vCPUs (AMD EPYC).", "r²SCAN force constants in VASP, 4 runs (64 to 216 atoms): 840 to 2,193 s each on 16 vCPUs (AMD EPYC, Intel Xeon).", "the change in the force constants, and the supercell's stability, 4 runs: 1 to 3 s each on 4 vCPUs (AMD EPYC).", "the T-matrix, and the Boltzmann equation in phono3py, 3 runs: 285 to 328 s each on 16 vCPUs (Intel Xeon).", "the scattering's phase shifts, for any resonances, 3 runs: 100 to 108 s each on 16 vCPUs (AMD EPYC).", "HSE06 relaxation in VASP (64 atoms): 188 s on 16 vCPUs (AMD EPYC).", "HSE06 force constants in VASP (64 atoms): 2,408 s on 16 vCPUs (AMD EPYC).", "PBEsol relaxation in VASP (64 atoms): 37 s on 16 vCPUs (Intel Xeon).", "PBEsol force constants in VASP (64 atoms): 463 s on 16 vCPUs (AMD EPYC)."]}